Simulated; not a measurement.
{"formula": "Fr2NpBr6", "space_group": "Fm-3m", "property": "magnetic ordering temperature, exchange couplings and magnons", "method": {"name": "r²SCAN+U (U = 1 eV on Np) fit to collinear orders' energies, with a classical Monte Carlo", "program": "The DFT code and UppASD 6.0.2", "known_error": "Our tests had too few crystals with such spins to give its error."}, "notes": ["These values belong to the calculated collinear order, which may well not be the real one, and another order would have others.", "The couplings are from the energies of collinear orders, with the relaxed crystal held. 8 runs were made, in cells of up to 36 atoms. The k-meshes have 9 to 18 points.", "The Curie–Weiss temperature is much rougher than an ordering temperature, and can have the wrong sign where couplings compete.", "With the same couplings, quantum spins S would have mean-field and Curie–Weiss temperatures (S + 1)/S times as large as these classical ones.", "With a U the couplings and magnons may still be too strong. Classical spins order too low, which can hide that in the temperature.", "The remaining notes are on the crystal's structure and ground state.", "Nearly all the compounds of Fr from which the hull is built are copies of like elements' compounds, so a missing competing phase is likelier than usual.", "The ground state's moments on neptunium are the spins alone, without the orbital moments that spin–orbit coupling brings. The real moments on neptunium, and their order, may be quite different, or they may vanish.", "With spin–orbit coupling a gap in r²SCAN+U is usually too narrow, so it needn't be nearer the real one than the gap without.", "r²SCAN+U can choose the wrong magnetic order, or give one to a crystal that really has none."], "caution": "Some of these results are doubtful; see the notes after them.", "values": {"neel_temperature_K": null}, "structure": {"cell": {"a": 11.304}, "sites": [["Fr", "8c", 0.25, 0.25, 0.25], ["Np", "4a", 0, 0, 0], ["Br", "24e", 0.2452, 0, 0]], "relaxed_in": "r²SCAN+U (U = 1 eV on Np)", "starting_structure": "a guess, made by putting other elements into another crystal's structure, with its cell estimated from like compounds, by learned potentials and a fit to DFT's volumes"}, "ground_state": {"method": "r²SCAN+U", "program": "dft", "energy_above_hull_meV_per_atom": 0, "magnetic_order": "antiferromagnetic", "kind_of_order_is_decided_in_this_method": false}, "notes_on_the_results": {"notes": ["Because of the f moments of Np, none of the figures below is given as a value.", "They are fitted to E = −Σ J e·e over pairs of unit vectors, so a positive J favours parallel spins. There is 1 coupling, out to 8.0 Å, which takes in those of longer bonds. The fit misses the energies by 0.00 meV per spin, where those energies span 0.46 meV per spin. The spins are Np 3.0 μB, by the orders' net moments. Spin–orbit coupling is left out, and the functional describes the f moments of Np badly, so what follows may be far from the truth.", "The chief couplings in meV, each with the first atom's number of such neighbours and how their spins lie: Np–Np −0.06 (12 at 7.99 Å, 67% opposed).", "All of one atom's couplings add up to: Np +0.23 meV. In such a sum each counts as positive where it favours this order. In the model, parallel spins lie 0.46 meV per spin above this order, with the structure held.", "In the model this order is stable against every small turn, so no spiral, canting or other order lies lower.", "In a classical Monte Carlo (UppASD) it orders at 0.29 K, against 0.89 K in mean field. In two directions or three the order has next to no stiffness against a slow twist, since its couplings are weak there, or cancel. The Monte Carlo's figure then rests on what little holds the order together, and on the shape of the sample that was simulated, so it isn't given as a value. Whether and where the real crystal orders would also depend on quantum fluctuations and on the anisotropy, which is left out. The Curie–Weiss temperature is −2.7 K for these classical spins.", "Magnons, by UppASD's linear spin-wave theory without anisotropy: their band is 0.31 meV wide, and long waves travel at 0.26 km/s in the fastest direction. The long waves' speed in the slowest direction couldn't be settled.", "The remaining notes are on the crystal's structure and ground state.", "The magnetic order is undecided, since the lowest states are too close to rank with confidence. The spins lie 8.0 Å or more apart and hardly couple, so they would be paramagnetic at all but the lowest temperatures.", "The gap depends on the order: in r²SCAN+U and on the same k-points, another state, with a net moment of 3.0 μB per formula unit, has a gap that is 0.12 eV narrower."]}, "run_times": {"this_property": ["r²SCAN+U single point, 4 runs (18 atoms, spin-polarised): from 80 s (18 k-points) to 2.4 min (16 k-points) on 4 vCPUs (Intel Xeon), summing to 7.5 min.", "r²SCAN+U single point, 4 runs (36 atoms, 9 k-points, spin-polarised): 42 to 83 s each on 16 vCPUs (Intel Xeon), summing to 3.9 min.", "UppASD, classical Heisenberg Monte Carlo temperature scan with the model's ground state and spin waves (2 spins and 12 couplings per cell, supercells of some thousands of spins): 22 s on 16 vCPUs (AMD EPYC).", "Together these used 98 vCPU-minutes."]}}